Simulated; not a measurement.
{"property": "XPS core-level shifts at a defect", "host": "silicon", "formula": "Si", "space_group": "Fd-3m", "defect": "S on a site of Si next to an interstitial Ni", "symbol": "S_Si–Ni_i(+2)", "charge": 2, "series": ["Core-level shifts of S in silicon", "Core-level shifts of Ni in silicon", "Core-level shifts of the host's atoms around a guest on a site of Si next to an interstitial Ni in silicon"], "method": "Every value is calculated by DFT, and not measured, in the plane-wave PAW program VASP 6.6.1. The cell has 216 sites, on a lattice from r²SCAN in our DFT code, with one mean-value k-point, a cutoff of 320 eV, a finer grid for the density than usual and the PAW files Ni, S_GW and Si_GW. The start is the lowest state of this charge in an earlier search of many sites, shapes and spins, in r²SCAN and HSE06. Its relaxation is in the meta-GGA r²SCAN, as a closed shell. That state's bonds, charges and core levels are used to choose at most three atoms, within 5.5 Å of the defect. On that structure, r²SCAN, the screened hybrid HSE06 and the GGA PBEsol give each one's binding energy as the difference of two total energies (ΔSCF), without and with a whole core hole. Its electron leaves the cell, the valence electrons relax, and the atoms and the other core electrons are held. The hole has no spin, and there is no spin–orbit coupling. Such an energy holds a constant of the PAW file, so only its shift is given, from a reference in the same supercell. Our own code aligns each cell with the perfect one by its far atoms' core levels, and takes out the potential of a charged defect's images, as Kumagai and Oba's point charges (Phys. Rev. B 89, 195205) in the crystal's calculated static permittivity. The warm-ups start from neutral atoms' density, which in a charged cell draws a harmless warning from VASP's mixer (BRMIX).", "definitions": "A positive shift is to a higher binding energy. It's that between two peaks of one sample, with one Fermi level, in the limit of few defects. A defect that moves the Fermi level also moves all the peaks together, which isn't counted. A charged defect's own potential is counted, with no screening by free carriers or by a nearby defect of the other sign. The initial-state part is from the Kohn–Sham core level in the ground state, and the screening part is the rest, which is negative where the electrons screen the hole better than at the reference. The final state is the one that an SCF with a closed shell reached, and there are no satellites, widths or intensities. Few atoms lie beside a dilute defect, so a shift doesn't show that its peak could be seen. A small v is a vacancy.", "lab_check": "This method missed its lab check, whose mark was a mean miss of 25%. On 36 shifts of a host's atom with one or two known bonds changed, r²SCAN's mean miss was 0.63 eV, or 56% of the measured shifts' mean size (59% in HSE06 and 52% in PBEsol). Of the 34 that were measured at 0.3 eV or more, it gave 33 the right sign and 1 almost no shift, but it gave the smaller shift of Si–H in silicon the wrong sign. All are lines of O, C, Si, Ge or As, so no metal's line was checked, and none was measured at a lone defect in a bulk crystal. They are of the same bond at a surface, at an interface or in a film, where its strain, screening and charge differ. Our shift was too large in 13 of the 14 where our defect was charged (mostly O–H), and too small in 15 of the 22 where it was neutral. On 6 shifts between two forms of a guest, mostly in heavily doped or implanted samples, r²SCAN's mean miss was 2.55 eV (89%), with every sign right. Most of that miss is from two shifts in SiO₂ between forms of opposite charge, which it made about 2.5 times too large.", "known_error": "In our tests in r²SCAN, a cell about twice as large moved 35 shifts at 16 charged defects by a mean 0.02 eV (1.5% of their mean size) and at most 0.08, and 12 shifts at 6 neutral ones by a mean 0.04 eV (6%) and at most 0.15, at a deep defect in silicon. A cutoff of 600 eV with harder PAW files for the light elements moved 20 shifts by a mean 0.01 eV (0.7%). Like atoms' core levels in the perfect cells differ by up to 0.04 eV, and mostly by under 0.01, so a shift of under 0.1 eV means little. Searching 61 defects again, with three times the random moves, found a lower state at 7 of their 183 stable charges (4%).", "notes": ["With one k-point, atoms that should be alike beside a deep defect in silicon can differ in their places and shifts, and the most shifted of them is the one given. ", "In our tests on a few gas molecules, the frozen core of this PAW file for S made S 2p shifts about 6% larger than all-electron ΔSCF's in PySCF.", "In our tests on a few gas molecules, the frozen core of this PAW file for Si made Si 2p shifts about 10% larger than all-electron ΔSCF's in PySCF with bonds to F or Cl, and about 20% with bonds to O."], "lines": [{"line": "S 2p", "atom": "S1", "which": "the defect's own S", "neighbours_in_r²SCAN": "1 Ni at 2.16 Å and 3 Si at 2.31 to 2.55 Å", "against": "the line of S_Si(0) in the same crystal", "note": "With the hole the lowest empty level lies only 0.18 eV in r²SCAN and 0.05 eV in PBEsol above the highest filled one, at this k-point, and the far atoms feel only part of the charge that they do of a hole in the perfect crystal (71% in r²SCAN and 56% in PBEsol). So some charge may have fallen towards that hole, or another final state may lie close by, and this shift is less sure. With the hole in the reference the far atoms feel only part of the charge that they do of a hole in the perfect crystal (66% in r²SCAN, 72% in HSE06 and 60% in PBEsol). So some charge may have fallen towards that hole, or another final state may lie close by, and this shift is less sure.", "shift_eV": {"r²SCAN": 1.03, "HSE06": 1.12, "PBEsol": 0.92}, "agreement_between_methods": "The three methods agree on the sign. They span 0.20 eV, or 20% of their mean size.", "parts_in_r²SCAN_eV": {"initial_state": 0.88, "screening": 0.15}, "alignment_and_images_included_in_r²SCAN_eV": 0.44, "reference_sites_in_r²SCAN": [{"neighbours": "4 Si at 2.39 to 2.49 Å"}]}, {"line": "Ni 2p", "atom": "Ni2", "which": "the defect's own Ni", "neighbours_in_r²SCAN": "1 S at 2.16 Å and 5 Si at 2.26 to 2.57 Å", "against": "the line of Ni_i(0) in the same crystal", "note": "With the hole the lowest empty level lies only 0.12 eV in PBEsol above the highest filled one, at this k-point. So some charge may have fallen towards that hole, or another final state may lie close by, and this shift is less sure.", "shift_eV": {"r²SCAN": 1.04, "HSE06": 1.11, "PBEsol": 0.92}, "agreement_between_methods": "The three methods agree on the sign. They span 0.19 eV, or 19% of their mean size.", "parts_in_r²SCAN_eV": {"initial_state": 1.14, "screening": -0.1}, "alignment_and_images_included_in_r²SCAN_eV": 0.42, "reference_sites_in_r²SCAN": [{"neighbours": "6 Si at 2.29 to 2.35 Å"}]}, {"line": "Si 2p", "atom": "Si6", "which": "the Si whose bonds the defect changes most, or one of several such, which is on or near a site of its own, 2.4 Å from the nearest part of the defect", "neighbours_in_r²SCAN": "3 Si at 2.35 to 2.36 Å and 1 S at 2.36 Å", "against": "the line of Si in the perfect crystal", "note": "With the hole the lowest empty level lies only 0.10 eV in r²SCAN and 0.03 eV in PBEsol above the highest filled one, at this k-point, and the far atoms feel only part of the charge that they do of a hole in the perfect crystal (62% in PBEsol). So some charge may have fallen towards that hole, or another final state may lie close by, and this shift is less sure.", "shift_eV": {"r²SCAN": 1.44, "HSE06": 1.55, "PBEsol": 1.3}, "agreement_between_methods": "The three methods agree on the sign. They span 0.25 eV, or 17% of their mean size.", "parts_in_r²SCAN_eV": {"initial_state": 1.5, "screening": -0.06}, "alignment_and_images_included_in_r²SCAN_eV": 0.44, "reference_sites_in_r²SCAN": [{"neighbours": "4 Si at 2.36 Å"}]}], "structure_in_r²SCAN": {"shape": "One S lies on a 4-fold site of Si, with 1 Ni at 2.16 Å and 4 Si at 2.31 to 2.87 Å. One Ni lies between the sites, with 1 S at 2.16 Å and 5 Si at 2.26 to 2.57 Å. Those two atoms are 2.16 Å apart.", "largest_force_eV_per_Å": 0.02, "triplet_above_the_closed_shell_at_this_structure_and_k_point_eV": 0.67, "nearest_and_most_shifted_atoms": {"columns": "atom, x, y and z (Å from the defect's middle), and initial-state shift (eV; Ni 2p, S 2p and Si 2p) from its own site in the perfect crystal, or for one of the defect's own atoms from its reference", "rows": ["S1 -0.326 -0.195 1.010 +0.88", "Ni2 0.327 0.195 -1.010 +1.14", "Si3 1.258 -1.847 -0.720 +1.15", "Si4 -1.742 1.145 -0.634 +1.37", "Si5 1.124 1.102 2.256 +1.41", "Si6 -1.662 -1.712 2.223 +1.50", "Si7 2.534 -0.289 -1.947 +0.75", "Si8 -0.219 2.444 -1.923 +0.77", "Si9 1.094 1.033 -3.312 +0.76", "Si10 -0.275 -3.090 -1.971 +0.58", "Si11 -3.007 -0.342 -1.945 +0.61", "Si12 -1.617 -1.680 -3.300 +0.53", "Si13 2.449 2.394 0.779 +0.65", "Si14 3.861 1.054 -0.550 +0.53", "Si15 -0.286 2.439 3.567 +0.52", "Si16 -2.991 -0.286 3.541 +0.57"]}, "references": {"Ni_i(0)": "One Ni lies between the sites, with 6 Si at 2.29 to 2.35 Å.", "S_Si(0)": "One S lies on a 4-fold site of Si, with 4 Si at 2.39 to 2.49 Å."}, "primitive_cell_Å": ["0.0000 2.7221 -2.7221", "-2.7221 -2.7221 0.0000", "0.0000 2.7221 2.7221"], "supercell_matrix": [[-3, -6, -3], [-3, 0, 3], [-3, 0, -3]], "nearest_image_Å": 16.3}, "run_times": ["r²SCAN relaxation in VASP, with core levels and a triplet's single point, 3 runs (216 to 217 atoms): 1,379 to 4,354 s each on 16 vCPUs (AMD EPYC, Intel Xeon).", "r²SCAN relaxation of the perfect cell in VASP, with core levels (216 atoms): 389 s on 16 vCPUs (AMD EPYC).", "r²SCAN single point in VASP, and its Bader charges in critic2 (216 atoms): 1,097 s on 16 vCPUs (AMD EPYC).", "r²SCAN single points without a core hole and with each, in VASP, from a semilocal warm-up, 4 runs (216 to 217 atoms): 558 to 4,540 s each on 16 vCPUs (AMD EPYC).", "HSE06 single point without a core hole, in VASP, from a semilocal warm-up, 4 runs (216 to 217 atoms): 999 to 4,289 s each on 16 vCPUs (AMD EPYC).", "HSE06 single point with a core hole, in VASP, from a semilocal warm-up, 6 runs (216 to 217 atoms): 1,091 to 4,100 s each on 16 vCPUs (AMD EPYC, Intel Xeon).", "PBEsol single points without a core hole and with each, in VASP, from a semilocal warm-up, 4 runs (216 to 217 atoms): 450 to 1,241 s each on 16 vCPUs (AMD EPYC).", "PBEsol single point without a core hole, in VASP, from a semilocal warm-up (216 atoms): 176 s on 16 vCPUs (AMD EPYC)."]}